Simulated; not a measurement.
{"material": "amorphous SiO₂/largely crystalline HfO₂ with an oxide layer of 75% Y and 25% Ti", "family": "dipole layers between amorphous silica and largely crystalline hafnia", "design": {"dopant": "Ti", "codopant": "Y", "share": 75}, "added_cations_1e14_per_cm2": {"Ti": 1.81, "Y": 5.44}, "method": "Learned potentials made this structure. NEP89 quenched the two films, and PET-MAD relaxed them, and then, with every mass set to 25 u, melted the middle of the stack at 5000 K, held it at 3200 K for 4.5 ps, cooled it to 1400 K in 9 ps and then to 100 K, and relaxed it. r²SCAN at 500 eV (PAW, Γ point, dipole correction) then relaxed it for up to 12 steps, towards 0.12 eV/Å. Atoms tagged 0 stayed where the potentials put them, and those tagged 2 moved as one body. The undoped stacks' and crystalline oxides' values were calculated beforehand in the DFT code, with the same PAW files. A threshold shift is the vacuum step of a blank, which is the same stack with a layer of HfO₂, less this stack's.", "check_against_measurements": "This method missed its check: for six elements, differences between mean shifts were 0.32 V off, where 0.25 was allowed and predicting no change gives 0.44. That supports a large change's direction, and not its size. The other quantities are unchecked. Measured with Ti alone, in other stacks: about +0.25 V for 1 nm of its oxide (Maeng et al., Applied Physics Letters 96, 082905, 2010). Measured with Y alone, in other stacks: −0.14 V for 0.1 nm of its oxide, and −0.22 V for 0.7 nm (Zheng et al., IEEE Transactions on Electron Devices, 2022).", "limits": "There is no silicon channel, gate metal or fixed charge, and the layer was put at the interface by hand. The potentials have no explicit long-range electrostatics. PET-MAD's energies favour large dipoles more than r²SCAN's do, so it probably exaggerates differences between layers. The slab's free faces can set its gap. The melt's height is fixed by an assumed volume for each oxide, which the added thickness mostly repeats.", "note": "This is one small glass. Its step scatters from glass to glass by 0.6 to 1.2 V, depending on the layer, so only the mean of many is a prediction. A state's shares are as the DFT code divides it among the atoms, and another division would give other shares.", "zero_of_the_shifts": "The blank only adds HfO₂ to HfO₂, which should shift nothing, yet its vacuum step lies 0.26 ± 0.05 V from that of the stack with no layer, for an unknown cause. So the zero of these shifts is unsure by about that much, and those from the blank were mostly more negative than the measured ones. This layer's mean shift is negative from the blank and positive from the stack with no layer, so the calculation doesn't show which way it moves a threshold.", "threshold_shift_of_all_cells_V": {"mean": -0.217, "standard_error": 0.07, "cells": 128, "mean_from_the_stack_with_no_layer": 0.047}, "r2SCAN": {"vacuum_step_hafnia_less_silica_eV": -1.5, "slab_gap_eV": 3.483, "highest_filled_state_shares": {"O": 0.95, "Si": 0.0, "Hf": 0.05, "Y": 0.0, "Ti": 0.0}, "lowest_empty_state_shares": {"O": 0.24, "Si": 0.01, "Hf": 0.08, "Y": 0.01, "Ti": 0.65}, "threshold_shift_V": -0.045, "largest_force_left_eV_per_angstrom": 0.117, "dopants": {"Ti": {"effective_coordination_number": 5.07, "oxygen_bond_angstrom": 1.918, "share_of_its_oxygens_on_Si": 0.27, "share_of_its_oxygens_on_Hf": 0.55}, "Y": {"effective_coordination_number": 6.23, "oxygen_bond_angstrom": 2.316, "share_of_its_oxygens_on_Si": 0.57, "share_of_its_oxygens_on_Hf": 0.5}}, "Si_O_Si_bridges": 38, "oxygens_on_one_Si": 20, "O_O_bonds": 0}, "structure_from_the_learned_potentials": {"cell_angstrom": [10.5, 10.5, 29.0], "elements": "O Si Si Si O O O Si O O O O O O O Si O O Si Si O O Si O O Si O O Si O Si O Si O Si O O O Si O O O O O Si Si O O O Si O O O O Si O O Si O O O O O Si O Si O Si Si Si O O O O O Hf O Hf O O Hf Hf Hf Hf Hf O O O Hf O O O O Hf O Hf O O O O O O O O O O O O O Hf O Hf Hf O Hf Hf O O O O Hf Hf O O O Hf O O Hf O Hf Hf Hf O O O Hf O O O O Hf O O Y Ti Ti O O Y O O Y Y O O O Y O O O O Y O O", "tags": "111010100110101011000100100011101000011111101111011010101000010100111010111121111111212121222221221212221222122122211111211122211122221122122121111111111111111111111", "positions_angstrom": [[6.687, 7.626, 18.204], [7.098, 8.369, 10.313], [5.054, 1.2, 18.038], [6.634, 8.382, 7.436], [5.589, 3.181, 13.346], [3.826, 2.789, 8.751], [8.672, 8.033, 10.363], [9.465, 2.589, 8.204], [0.504, 2.255, 7.74], [6.49, 2.09, 18.241], [9.411, 5.521, 10.422], [0.215, 10.23, 7.698], [3.263, 8.304, 14.836], [9.564, 5.928, 6.016], [6.77, 8.414, 13.974], [0.152, 10.073, 6.062], [9.352, 2.286, 9.795], [6.855, 4.596, 11.408], [8.408, 1.641, 5.767], [4.251, 2.934, 7.211], [5.741, 6.997, 7.438], [6.305, 0.501, 13.693], [5.97, 5.375, 7.359], [7.142, 5.053, 6.295], [6.226, 6.967, 10.418], [5.689, 0.572, 6.029], [8.088, 7.968, 6.893], [10.138, 7.206, 8.327], [10.439, 1.673, 10.832], [0.718, 7.388, 10.663], [5.988, 5.374, 10.257], [8.391, 1.663, 7.402], [4.151, 3.185, 10.322], [6.766, 9.087, 8.878], [2.854, 0.858, 6.075], [1.548, 0.157, 5.403], [4.211, 0.313, 5.359], [1.178, 1.055, 9.931], [9.831, 6.965, 9.901], [5.992, 6.39, 15.668], [4.463, 4.809, 10.423], [1.168, 0.734, 13.548], [3.055, 2.836, 11.47], [4.683, 4.481, 6.912], [9.79, 9.819, 16.653], [3.777, 7.836, 13.4], [4.94, 6.679, 13.329], [9.92, 0.365, 11.649], [3.076, 2.492, 6.15], [6.449, 3.075, 11.989], [0.688, 8.71, 12.934], [6.43, 4.784, 8.795], [6.764, 9.396, 11.513], [9.149, 4.119, 7.807], [6.329, 6.851, 14.147], [2.651, 0.53, 7.685], [2.642, 7.159, 12.447], [9.586, 7.378, 6.794], [9.504, 0.503, 5.368], [8.792, 3.213, 5.368], [6.974, 1.133, 5.178], [5.551, 2.433, 10.791], [6.045, 9.573, 6.523], [6.084, 9.552, 12.987], [5.433, 1.809, 7.066], [8.686, 4.574, 6.314], [0.318, 2.822, 11.939], [0.04, 10.183, 12.991], [1.06, 7.276, 12.222], [1.196, 0.878, 8.319], [7.941, 2.591, 12.376], [10.424, 8.464, 5.896], [1.55, 5.04, 19.732], [5.054, 2.682, 20.265], [1.669, 2.528, 20.106], [8.407, 6.571, 18.075], [10.252, 1.223, 22.006], [3.384, 3.833, 19.682], [8.487, 7.838, 20.113], [4.864, 0.815, 16.455], [2.972, 3.154, 16.26], [10.332, 3.875, 19.649], [10.341, 8.844, 19.735], [6.651, 8.958, 19.698], [6.752, 5.002, 23.395], [4.917, 8.005, 20.2], [5.003, 8.954, 23.759], [8.842, 8.511, 16.632], [5.003, 7.586, 22.289], [10.334, 7.267, 18.372], [3.247, 3.751, 21.809], [6.751, 6.47, 22.0], [10.255, 3.751, 21.812], [10.251, 5.0, 23.398], [3.25, 1.222, 22.004], [8.444, 1.331, 18.402], [4.999, 3.705, 23.76], [1.504, 8.95, 23.761], [8.371, 2.629, 20.093], [10.251, 6.47, 22.005], [1.485, 10.205, 20.082], [1.504, 3.704, 23.772], [1.501, 0.893, 23.822], [8.501, 0.897, 23.82], [2.785, 10.064, 17.914], [8.498, 6.148, 23.818], [6.759, 3.749, 21.812], [5.003, 0.895, 23.814], [8.749, 5.112, 19.489], [5.002, 2.336, 22.288], [6.759, 8.999, 21.806], [1.538, 1.084, 18.601], [1.501, 7.585, 22.286], [1.5, 6.147, 23.819], [8.502, 7.587, 22.287], [2.034, 2.536, 13.154], [3.078, 4.717, 17.622], [8.187, 10.297, 19.502], [0.996, 6.32, 15.944], [1.544, 7.72, 20.118], [10.252, 10.247, 23.392], [3.154, 8.937, 19.568], [8.916, 0.691, 16.444], [5.223, 10.387, 19.015], [3.253, 6.471, 22.004], [6.754, 10.251, 23.391], [10.254, 9.0, 21.805], [1.735, 1.62, 16.625], [6.665, 3.85, 19.624], [9.354, 3.716, 14.672], [1.501, 2.338, 22.295], [8.504, 2.34, 22.293], [3.251, 10.247, 23.391], [8.507, 3.705, 23.77], [8.978, 5.84, 16.202], [4.503, 9.193, 12.777], [3.25, 5.0, 23.396], [6.755, 1.222, 22.001], [10.238, 2.181, 18.52], [5.003, 6.147, 23.822], [8.505, 8.954, 23.762], [1.564, 6.247, 18.068], [3.251, 8.999, 21.804], [3.183, 7.427, 18.114], [5.003, 6.24, 17.644], [5.385, 1.994, 14.828], [0.079, 4.717, 15.787], [7.577, 5.887, 13.726], [1.679, 3.81, 14.764], [2.713, 10.237, 15.683], [0.104, 6.25, 13.07], [4.873, 3.546, 15.834], [9.939, 7.662, 14.874], [8.487, 1.466, 14.245], [10.388, 10.164, 18.154], [7.046, 2.316, 15.509], [0.594, 9.414, 15.781], [7.235, 4.489, 15.583], [9.278, 9.935, 13.958], [4.985, 5.088, 19.568], [3.677, 2.185, 18.28], [0.338, 4.411, 17.538], [9.078, 4.657, 12.328], [3.418, 1.774, 14.48], [6.928, 4.899, 17.795]]}, "structure_after_r2SCAN": {"cell_angstrom": [10.5, 10.5, 29.0], "elements": "O Si Si Si O O O Si O O O O O O O Si O O Si Si O O Si O O Si O O Si O Si O Si O Si O O O Si O O O O O Si Si O O O Si O O O O Si O O Si O O O O O Si O Si O Si Si Si O O O O O Hf O Hf O O Hf Hf Hf Hf Hf O O O Hf O O O O Hf O Hf O O O O O O O O O O O O O Hf O Hf Hf O Hf Hf O O O O Hf Hf O O O Hf O O Hf O Hf Hf Hf O O O Hf O O O O Hf O O Y Ti Ti O O Y O O Y Y O O O Y O O O O Y O O", "tags": "111010100110101011000100100011101000011111101111011010101000010100111010111121111111212121222221221212221222122122211111211122211122221122122121111111111111111111111", "positions_angstrom": [[6.602, 7.376, 17.987], [7.128, 8.338, 10.288], [4.957, 0.975, 17.894], [6.634, 8.382, 7.436], [5.763, 3.21, 13.427], [3.826, 2.789, 8.751], [8.701, 7.985, 10.371], [9.465, 2.589, 8.204], [0.504, 2.255, 7.74], [6.381, 1.855, 18.075], [9.356, 5.449, 10.327], [0.215, 10.23, 7.698], [3.342, 8.063, 14.721], [9.564, 5.928, 6.016], [6.69, 8.415, 13.972], [0.152, 10.073, 6.062], [9.337, 2.25, 9.784], [6.86, 4.556, 11.404], [8.408, 1.641, 5.767], [4.251, 2.934, 7.211], [5.741, 6.997, 7.438], [6.265, 0.469, 13.575], [5.97, 5.375, 7.359], [7.142, 5.053, 6.295], [6.254, 6.945, 10.395], [5.689, 0.572, 6.029], [8.088, 7.968, 6.893], [10.138, 7.206, 8.327], [10.393, 1.563, 10.799], [0.764, 7.21, 10.57], [5.998, 5.359, 10.262], [8.391, 1.663, 7.402], [4.137, 3.191, 10.312], [6.766, 9.087, 8.878], [2.854, 0.858, 6.075], [1.548, 0.157, 5.403], [4.211, 0.313, 5.359], [1.174, 1.009, 9.929], [9.825, 6.894, 9.87], [6.002, 6.204, 15.452], [4.47, 4.805, 10.426], [1.179, 0.517, 13.414], [3.004, 2.835, 11.413], [4.683, 4.481, 6.912], [9.76, 9.559, 16.428], [3.845, 7.695, 13.255], [5.07, 6.613, 13.097], [9.877, 0.226, 11.562], [3.076, 2.492, 6.15], [6.459, 3.034, 11.98], [0.65, 8.509, 12.801], [6.43, 4.784, 8.795], [6.786, 9.353, 11.49], [9.149, 4.119, 7.807], [6.4, 6.814, 14.009], [2.651, 0.53, 7.685], [2.706, 7.029, 12.31], [9.586, 7.378, 6.794], [9.504, 0.503, 5.368], [8.792, 3.213, 5.368], [6.974, 1.133, 5.178], [5.498, 2.41, 10.831], [6.045, 9.573, 6.523], [6.045, 9.502, 12.92], [5.433, 1.809, 7.066], [8.686, 4.574, 6.314], [0.267, 2.679, 11.931], [0.018, 9.987, 12.873], [1.12, 7.091, 12.12], [1.196, 0.878, 8.319], [7.941, 2.47, 12.246], [10.424, 8.464, 5.896], [1.476, 4.799, 19.551], [4.971, 2.434, 20.041], [1.588, 2.284, 19.878], [8.331, 6.33, 17.891], [10.188, 0.976, 21.773], [3.304, 3.606, 19.474], [8.413, 7.61, 19.882], [4.833, 0.602, 16.298], [2.913, 2.923, 16.1], [10.266, 3.611, 19.427], [10.291, 8.59, 19.503], [6.581, 8.709, 19.468], [6.688, 4.755, 23.162], [4.858, 7.75, 19.981], [4.939, 8.707, 23.526], [8.776, 8.277, 16.423], [4.939, 7.339, 22.056], [10.258, 7.016, 18.173], [3.183, 3.504, 21.576], [6.687, 6.222, 21.767], [10.191, 3.504, 21.579], [10.187, 4.753, 23.165], [3.185, 0.975, 21.771], [8.334, 1.122, 18.12], [4.934, 3.458, 23.526], [1.44, 8.703, 23.528], [8.301, 2.378, 19.86], [10.186, 6.223, 21.772], [1.438, 9.956, 19.867], [1.439, 3.457, 23.538], [1.436, 0.646, 23.588], [8.437, 0.65, 23.587], [2.723, 9.823, 17.677], [8.434, 5.901, 23.585], [6.694, 3.502, 21.579], [4.938, 0.648, 23.58], [8.686, 4.866, 19.296], [4.938, 2.089, 22.055], [6.695, 8.752, 21.573], [1.452, 0.824, 18.383], [1.437, 7.338, 22.053], [1.436, 5.9, 23.586], [8.438, 7.34, 22.054], [2.017, 2.361, 13.056], [2.991, 4.496, 17.438], [8.08, 10.061, 19.167], [0.926, 6.116, 15.789], [1.496, 7.468, 19.871], [10.187, 10.0, 23.159], [3.121, 8.703, 19.329], [8.924, 0.451, 16.222], [5.095, 10.143, 18.848], [3.189, 6.224, 21.771], [6.69, 10.004, 23.158], [10.19, 8.753, 21.572], [1.667, 1.388, 16.406], [6.594, 3.608, 19.403], [9.3, 3.554, 14.483], [1.437, 2.091, 22.062], [8.439, 2.093, 22.06], [3.186, 10.0, 23.158], [8.442, 3.458, 23.537], [8.929, 5.606, 16.046], [4.47, 9.13, 12.685], [3.186, 4.752, 23.163], [6.691, 0.974, 21.768], [10.154, 1.91, 18.303], [4.939, 5.9, 23.588], [8.441, 8.707, 23.529], [1.506, 6.035, 17.904], [3.187, 8.752, 21.571], [3.145, 7.184, 17.905], [4.934, 5.966, 17.395], [5.411, 1.829, 14.816], [0.04, 4.524, 15.627], [7.77, 6.019, 13.6], [1.644, 3.622, 14.623], [2.643, 9.989, 15.468], [0.198, 6.023, 12.939], [4.848, 3.345, 15.812], [9.767, 7.398, 14.637], [8.48, 1.313, 14.097], [10.366, 9.879, 17.928], [7.085, 2.113, 15.499], [0.557, 9.147, 15.558], [7.196, 4.308, 15.348], [9.232, 9.752, 13.808], [4.918, 4.838, 19.337], [3.575, 1.941, 18.086], [0.299, 4.154, 17.358], [9.13, 4.505, 12.194], [3.443, 1.644, 14.333], [6.88, 4.656, 17.576]]}, "run_times": ["melt and quench of 2 cells with the learned potential PET-MAD, 64 runs (165 atoms): 2,120 to 9,281 s each on 4 vCPUs (AMD EPYC, Intel Xeon).", "r²SCAN relaxation, 128 runs (165 atoms): 113 to 1,138 s each on 16 vCPUs (AMD EPYC, Intel Xeon).", "HSE06 single point, 4 runs (165 atoms): 720 to 931 s each on 16 vCPUs (Intel Xeon)."]}